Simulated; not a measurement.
{"film": "amorphous In–Zn oxide (In:Zn = 1:3)", "defect": "two H in an oxygen vacancy", "method": "Plane-wave PAW DFT in VASP 6.6.1, with the potentials In_d, Ga_d_GW, Zn, O and H, at 450 eV, in a periodic amorphous cell of about 72 metal atoms, made self-consistent at the one k-point (¼, ¼, ¼). Each run begins with a rough one in PBEsol, which in a charged cell gives a BRMIX warning, as it starts from neutral atoms. Every run is a single point at a structure that r²SCAN relaxed in our DFT code, in a cell that a learned potential had quenched. A defect's structure is a minimum from a search about one site. It needn't be the lowest there, nor its charge the stable one. The cell has one defect for about 100 O, and a uniform background cancels any charge. Its O are matched to the perfect film's by the least movement, which also names any vacant site, and a distance from the defect is from the nearest of that site and its H. r²SCAN and LAK are meta-GGAs, and HSE06 is a screened hybrid. A quadrupole coupling, as NMR sees it, is C_Q = eQV_zz/h, where V_zz is the largest principal value in size of the electric field gradient at the nucleus, with the atoms at rest and no spin. η is that tensor's asymmetry, from 0 to 1, and near 1 the sign of C_Q means little. Q is 2.85783 for ²H, −25.58 for ¹⁷O, 772 for ¹¹⁵In, 107 for ⁷¹Ga and 122 for ⁶⁷Zn, in mb (Pyykkö, Mol. Phys. 116, 1328, 2018), the last good to 8%. The cores are frozen, so their polarisation is left out. The atoms described are any H, any hydroxyl's O, the nearest metal to any H on metal and, where electrons are trapped, the nearby metal or pair of metals whose spheres gain most s electrons in r²SCAN. Beside an H, those must also match the metals that hold the electrons in our DFT code. If that leaves no O or no metal, the most changed one is added, which is that within 4 Å whose 1s level the defect moves most, up or down. In, Ga and Zn count as bonded to O within 2.65, 2.35 and 2.5 Å, and to H within 2.45, 2.2 and 2.25, and H to O within 1.3.", "film's_making": "The film is modelled by 7 cubic, periodic and stoichiometric cells of 153 atoms, with no surface and no hydrogen of their own. A learned potential cooled each from a melt, at 30 K/ps from 1,900 to 700 K, at no pressure. Most compositions were cooled more slowly, but those like this one then tend to crystallise. 3 more of this film's cells were dropped for beginning to crystallise. r²SCAN relaxed the cells to zero pressure, though a cube keeps a shear stress of about 1 GPa, and aged them: it put a vacancy (neutral, and +2) or a proton at each O, or a hydride beside each metal atom, relaxed, undid that and relaxed again, and kept any form that was over 0.04 eV lower with no O–O or metal–metal bond. A wider search can still find lower ones. A sputtered or ALD film isn't made so, and its structure may differ.", "known_errors": "Against PySCF's r²SCAN with all electrons in 11 small molecules, the gradients at In, Ga and Zn were on average 10 to 12% too small with the usual potentials, and 2 to 4% with semicore ones, which free the next s and p shells. With either they were about 4% too small at O, and 3% too large at H. In four cells of amorphous InGaZnO₄, semicore potentials raised In's by 10%, Ga's by 9% and Zn's by 4%. No value here is corrected for that. In five defects' cells with the usual potentials, a cutoff of 600 eV or four k-points moved an element's in r²SCAN by under 1% on average. No larger cell was tried, and no second code has repeated a film.", "lab_check": "Against seven measured couplings of Zn, Ga and O in crystalline oxides and hydroxides, r²SCAN's median miss was 20%, which misses our bar of 15%, LAK's 20% and HSE06's 18%. r²SCAN's were 20 to 26% too small at three Ga, 43% at the one Zn, and up to 17% too large at three O. With semicore potentials, which we tried afterwards, its median miss was 18%. We found none at In or H, or in a film.", "series": "Quadrupole couplings: pairs of H in oxygen vacancies in amorphous In–Zn oxide (In:Zn = 1:3)", "cell": {"name": "cell 3, site 77", "atoms_with_no_defect": "In18 Zn54 O81", "side_Å": 12.39, "film's_density_g/cm³": 6.03}, "charge": "+2", "hydrogen_is": "one H on metal and a hydroxyl", "metals_about_the_vacant_site_in_the_perfect_film": "In2Zn2", "atoms_within_4_Å_of_the_defect_or_described_below,_by_their_numbers_in_this_cell,_xyz_in_Å": "the vacant site: 0.48 0.42 -0.12; H 152: 0.00 0.00 0.00; H 153: -2.69 -2.71 0.09; O 150: -1.78 -2.32 0.13; Zn 52: 0.20 -0.20 1.57; Zn 36: -1.71 -0.12 -0.24; O 147: -4.34 -3.32 0.31; Zn 18: -2.48 -3.31 2.11; O 138: 1.51 0.52 -2.33; In 4: 2.15 -1.07 -1.12; Zn 42: -4.81 -1.36 -0.30; Zn 50: -4.42 -3.73 -1.55; In 0: 2.43 1.87 0.85; O 141: -1.91 1.92 0.04; O 123: -1.56 -0.61 -2.20; O 75: 3.14 -0.10 0.42; O 78: 1.29 1.13 2.44; O 77: -3.59 -0.10 0.52; O 132: 0.71 -2.52 -1.02; In 9: -1.04 -2.77 -2.18; Zn 22: 0.02 -2.90 0.81; Zn 39: -0.42 3.08 -0.31; O 145: -2.09 -5.13 1.73; O 136: -2.96 -3.49 -2.78; O 106: 0.95 -1.89 2.14; O 95: -3.98 -2.34 2.80; Zn 63: -3.96 -5.28 1.14; Zn 46: -0.24 0.55 -3.13; O 91: -1.25 -0.24 2.97; O 87: 1.17 3.52 0.90; O 116: -0.92 -5.04 -1.65; Zn 60: -5.63 -2.79 1.82; Zn 27: -0.93 -5.68 0.24; O 73: 0.74 3.51 -1.82; O 109: -3.99 -5.94 -0.70; In 2: -3.45 -0.36 2.71; O 81: -4.93 -0.81 -2.13; O 82: 3.34 2.86 -0.75; In 14: 2.54 2.37 -2.69; O 121: -1.37 -3.27 3.68; Zn 49: -0.32 1.42 3.60; Zn 20: -3.30 -0.30 -2.91; O 117: 0.61 -4.70 0.87", "nuclei": [{"nucleus": "²H of atom 152", "is": "an H on metal", "neighbours_(and_how_many_O_each_metal_has)": "Zn at 1.60 Å (3 O), Zn at 1.73 Å (4 O); nearest O at 2.71 and 2.76 Å", "C_Q_MHz": {"r²SCAN": 0.049, "LAK": 0.05, "HSE06": 0.05}, "η": {"r²SCAN": 0.89, "LAK": 0.89, "HSE06": 0.92}}, {"nucleus": "²H of atom 153", "is": "a hydroxyl's H", "neighbours_(and_how_many_O_each_metal_has)": "nearest O at 0.989 and 1.77 Å; its O has Zn at 2.01 Å (4 O), Zn at 2.23 Å (4 O), Zn at 2.32 Å (4 O), In at 2.47 Å (6 O)", "C_Q_MHz": {"r²SCAN": 0.219, "LAK": 0.216, "HSE06": 0.219}, "η": {"r²SCAN": 0.1, "LAK": 0.1, "HSE06": 0.1}}, {"nucleus": "¹⁷O of atom 150", "is": "a hydroxyl's O", "neighbours_(and_how_many_O_each_metal_has)": "Zn at 2.01 Å (4 O), Zn at 2.23 Å (4 O), Zn at 2.32 Å (4 O), In at 2.47 Å (6 O); H at 0.989 Å", "from_the_defect_Å": 0.99, "in_the_perfect_film": "Zn at 1.96 Å (4 O), Zn at 1.99 Å (5 O), Zn at 2.06 Å (5 O), In at 2.32 Å (6 O)", "moved_from_there_Å": 0.22, "in_the_perfect_film_in_r²SCAN": {"C_Q_MHz": -2.51, "η": 0.77}, "C_Q_MHz": {"r²SCAN": -5.4, "LAK": -5.68, "HSE06": -5.46}, "η": {"r²SCAN": 0.58, "LAK": 0.52, "HSE06": 0.6}}, {"nucleus": "⁶⁷Zn of atom 52", "is": "the nearest metal to an H on metal", "neighbours": "O at 1.92, 1.93 and 2.02 Å; H at 1.60 Å; nearest metal Zn at 2.64 Å", "from_the_defect_Å": 1.6, "in_the_perfect_film": "O at 1.92, 1.93, 1.95 and 1.99 Å; nearest metal Zn at 2.63 Å", "moved_from_there_Å": 0.13, "in_the_perfect_film_in_r²SCAN": {"C_Q_MHz": -14.8, "η": 0.79}, "C_Q_MHz": {"r²SCAN": 14.8, "LAK": 15.2, "HSE06": 15.4}, "η": {"r²SCAN": 0.69, "LAK": 0.7, "HSE06": 0.76}}], "other_atoms_within_4_Å": {"columns": "the atom (and its neighbours), its distance from the defect in Å, C_Q in MHz in the perfect film in r²SCAN, the same here in r²SCAN, LAK and HSE06, and η here in r²SCAN", "rows": ["Zn 36 (4 O and 1 H, was 5 O) 1.73 15.1 14.8 15.3 15.0 0.44", "O 147 (Zn4, was Zn5) 1.77 -4.02 -3.27 -3.15 -3.38 0.76", "Zn 18 (4 O, was 5 O) 2.11 17.7 35.7 36.3 36.4 0.60", "O 138 (In2Zn, was In2Zn2) 2.44 3.19 4.63 4.26 4.91 0.44", "In 4 (4 O, was 5 O) 2.46 119 -151 -152 -158 0.21", "Zn 42 (4 O) 2.54 21.4 23.5 23.9 23.8 0.35", "Zn 50 (4 O, was 3 O) 2.60 45.5 39.6 40.4 40.2 0.14", "In 0 (5 O, was 6 O) 2.62 283 350 348 369 0.13", "O 141 (InZn3) 2.71 2.04 2.33 2.22 2.43 0.93", "O 123 (InZn3) 2.76 1.31 1.00 0.99 -1.06 0.97", "O 75 (In3, was In4) 2.76 3.34 4.20 3.86 4.52 0.87", "O 78 (In2Zn2) 2.77 3.53 4.08 3.81 4.30 0.36", "O 77 (In2Zn2) 2.79 1.97 -1.47 -1.39 -1.64 0.73", "O 132 (In2Zn2) 2.81 2.94 -3.43 -3.22 -3.67 0.97", "In 9 (6 O) 2.81 -165 -198 -198 -208 0.86", "Zn 22 (4 O) 2.81 21.7 19.4 19.8 19.9 0.31", "Zn 39 (4 O) 2.82 -25.1 -21.7 22.1 -22.8 1.00", "O 145 (Zn4) 2.98 -2.22 2.35 2.22 2.43 0.70", "O 136 (In2Zn2) 2.99 -2.71 -2.94 -2.84 -3.06 0.65", "O 106 (InZn3) 3.01 2.25 -2.08 -1.98 -2.21 0.98", "O 95 (InZn3) 3.02 -2.41 2.78 2.67 2.93 0.60", "Zn 63 (4 O) 3.06 20.9 26.8 27.1 27.5 0.61", "Zn 46 (4 O) 3.10 16.3 16.9 17.2 17.3 0.68", "O 91 (InZn3) 3.23 -1.65 -1.77 -1.67 -1.93 0.40", "O 87 (InZn3) 3.33 -2.19 -2.48 -2.27 -2.65 0.88", "O 116 (In2Zn2) 3.41 1.78 2.08 1.90 2.17 0.44", "Zn 60 (4 O) 3.41 35.1 35.5 36.2 36.0 0.63", "Zn 27 (4 O) 3.46 17.0 18.5 18.9 18.9 0.29", "O 73 (InZn3) 3.53 -2.21 -2.55 -2.39 -2.72 0.23", "O 109 (InZn4, was InZn3) 3.57 1.55 1.41 1.42 1.50 0.86", "In 2 (6 O) 3.59 -296 -312 -310 -330 0.41", "O 81 (Zn4) 3.68 1.89 1.59 1.55 1.58 0.34", "O 82 (In2Zn2) 3.81 2.12 2.02 1.85 2.15 0.45", "In 14 (6 O) 3.83 121 -80 -80 -82 0.83", "O 121 (Zn4) 3.87 -1.84 -1.83 -1.78 -1.85 0.44", "Zn 49 (4 O) 3.89 14.0 16.3 16.7 16.8 0.73", "Zn 20 (4 O, was 3 O) 3.89 51.0 46.7 47.6 47.3 0.18", "O 117 (InZn3) 3.94 -1.73 -1.95 -1.78 -2.10 0.64"]}, "run_times": ["r²SCAN ground state, with core levels and field gradients, in VASP, 2 runs (153 to 154 atoms): 362 to 577 s each on 16 vCPUs (AMD EPYC).", "LAK ground state, with core levels and field gradients, in VASP (154 atoms): 522 s on 16 vCPUs (AMD EPYC).", "HSE06 ground state, with core levels and field gradients, in VASP (154 atoms): 2,147 s on 16 vCPUs (Intel Xeon)."]}